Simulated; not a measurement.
{"formula": "Ta2O5", "space_group": "Pmma", "property": "dielectric response", "method": {"name": "r²SCAN perturbation theory, at 0 K", "program": "dft", "known_error": "In our tests against measurements, in r²SCAN, electronic permittivities over 5, in transition metals' compounds, were typically 16% too high (12 crystals)."}, "notes": ["The indices and the reflectance, at normal incidence, hold well below the gap and above the vibrations, and the polarisability is by Clausius and Mossotti's relation. A single permittivity is a mean over directions, and the single index and the reflectance follow from the mean electronic permittivity. The principal indices are listed lowest first, and the birefringence is their spread.", "Tensors have x along a and y in the plane of a and b, and a Born tensor is that of the atom at its site's listed position, with a row for each direction of the field. An element's sites are numbered in the structure's order.", "The listed frequencies are harmonic, at Γ and transverse, with each degenerate set given once, and a negative one is imaginary. Stability away from Γ wasn't calculated.", "The values leave out spin–orbit coupling.", "The remaining notes are on the crystal's structure and ground state.", "The gap in r²SCAN is typically 20 to 30% too narrow, by our tests."], "caution": "The crystal's structure or ground state is in some doubt; see the notes after the results.", "structure": {"cell": {"a": 7.337, "b": 3.841, "c": 6.178}, "sites": [["Ta", "2a", 0, 0, 0], ["Ta", "2e", 0.25, 0, 0.4677], ["O", "2b", 0, 0.5, 0], ["O", "2e", 0.25, 0, 0.1238], ["O", "2f", 0.25, 0.5, 0.4335], ["O", "4i", 0.0644, 0, 0.6871]], "relaxed_in": "r²SCAN", "starting_structure": "a calculated one from the Materials Project"}, "values": {"static_permittivity": null, "electronic_permittivity": 5.35, "ionic_permittivity": null, "refractive_index": 2.31, "principal_refractive_indices": [2.147, 2.25, 2.526], "birefringence": 0.378, "reflectance_below_the_gap": 0.157, "electronic_polarisability_Å3_per_formula_unit": 12.3, "static_permittivity_tensor": null, "electronic_permittivity_tensor": [[4.61, 0, 0], [0, 6.38, 0], [0, 0, 5.06]], "born_charges_e": [{"site": "Ta1", "mean": 8.31, "tensor": [[6.84, 0, 0.05], [0, 9.94, 0], [0.86, 0, 8.14]]}, {"site": "Ta2", "mean": 7.42, "tensor": [[6.22, 0, 0], [0, 9.29, 0], [0, 0, 6.74]]}, {"site": "O1", "mean": -3.44, "tensor": [[-1.28, 0, 0.04], [0, -7.67, 0], [-0.08, 0, -1.36]]}, {"site": "O2", "mean": -3.17, "tensor": [[-4.61, 0, 0], [0, -1.51, 0], [0, 0, -3.39]]}, {"site": "O3", "mean": -3.28, "tensor": [[-1.12, 0, 0], [0, -7.46, 0], [0, 0, -1.25]]}, {"site": "O4", "mean": -2.92, "tensor": [[-3.02, 0, 1.67], [0, -1.29, 0], [0.99, 0, -4.44]]}], "infrared_active_frequencies_cm-1": [-113, -87, -53, 98, 127, 143, 150, 185, 191, 234, 240, 245, 301, 311, 342, 430, 478, 528, 562, 671, 789], "permittivity_that_each_adds": null, "other_optical_frequencies_cm-1": [-47, 63, 70, 158, 205, 265, 274, 289, 298, 343, 412, 429, 484, 523, 526, 700, 858, 909], "highest_polar_longitudinal_frequency_cm-1": 963}, "measured": ["Measured on Ta2O5 (phase not stated): electronic permittivity 4.84 (refractive index squared).", "Measured on Ta2O5 (phase not stated): electronic permittivity 4.84 (from refractive index squared).", "Measured on Ta2O5 (phase not stated): refractive index 2.28 (at 400 nm).", "Measured on Ta2O5 (phase not stated): refractive index 2.24 (single crystal, at 514.5 nm)."], "ground_state": {"method": "r²SCAN", "program": "dft", "energy_above_hull_meV_per_atom": 43, "magnetic_order": "none"}, "notes_on_the_results": {"notes": ["The static permittivity is too unsure to count as a result. A vibration at Γ is imaginary, at 113i cm⁻¹, so in r²SCAN the crystal would distort, unless zero-point motion or heat holds it. The ions' response holds only at a minimum. Moving the atoms along the vibration at 113i cm⁻¹ would lower the space group to Pmc2_1. From the electrons and the real vibrations alone, the static permittivity would be 61.3 along a, 123 along b and 43.9 along c, with a mean of 76.0.", "The lowest optical vibration's kinetic energy is 86% O and 14% Ta, and the highest one's 99% O.", "By site, the lowest vibration's kinetic energy is 54% O4, 29% O1 and 12% Ta1.", "The structure's symmetry forbids piezoelectricity.", "The remaining notes are on the crystal's structure and ground state.", "The crystal lies 43 meV per atom above another structure of this formula, one built by analogy with a form of Nb₂O₅, in space group C2/c.", "Another structure of this formula, one from the Materials Project in space group C2/m, lies 29 meV per atom below the crystal."]}, "run_times": {"this_property": ["r²SCAN DFPT Γ-point phonons, permittivity and Born charges with their ground state (14 atoms, 48 k-points, further k-points of its own for the field's response): 26 s on 16 vCPUs (AMD EPYC)."]}}